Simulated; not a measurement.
{"formula": "La4As2TeSe", "space_group": "P2/m", "property": "relaxed structure and formation energy", "method": {"name": "r²SCAN+rVV10", "program": "dft"}, "notes": ["A learned potential took the relaxation's first steps, and DFT finished it. No distortion of lower symmetry was looked for, except any that an order of spins or orbitals brings, so the crystal may be unstable against one.", "The values with spin–orbit coupling rest on a further run, with no atom moved. All the others leave it out.", "The hull is built from a list of measured and predicted phases of these elements, in the same method. Most of those were relaxed by a learned potential and then loosely by DFT, which in a few left the potential's cell as it was.", "The states at the Fermi level are averaged over about 0.1 eV.", "A label such as La1 counts that element's sites, in the structure's order.", "Our list of phases has no other structure of this formula, so none was compared."], "structure": {"cell": {"a": 7.601, "b": 4.385, "c": 7.671, "beta": 109.22}, "sites": [["La", "2m", 0.2633, 0, 0.7698], ["La", "2n", 0.2514, 0.5, 0.2349], ["As", "1a", 0, 0, 0], ["As", "1e", 0.5, 0.5, 0], ["Te", "1f", 0, 0.5, 0.5], ["Se", "1g", 0.5, 0, 0.5]], "relaxed_in": "r²SCAN+rVV10", "before_relaxation": {"source": "a calculated one from the Alexandria database", "space_group": "P2/m", "cell": {"a": 7.622, "b": 4.399, "c": 7.7, "beta": 109.28}, "sites": [["La", "2m", 0.2633, 0, 0.77], ["La", "2n", 0.2516, 0.5, 0.2349], ["As", "1a", 0, 0, 0], ["As", "1e", 0.5, 0.5, 0], ["Te", "1f", 0, 0.5, 0.5], ["Se", "1g", 0.5, 0, 0.5]]}}, "values": {"formation_energy_eV_per_atom": -1.995, "energy_above_hull_meV_per_atom": 13, "cohesive_energy_eV_per_atom": 5.53, "band_gap_eV": 0.0, "states_at_fermi_level_per_eV_per_atom": 0.41, "unenhanced_sommerfeld_coefficient_mJ_per_K2_per_mol_of_atoms": 0.96, "density_g_per_cm3": 6.27, "volume_Å3_per_atom": 30.18, "magnetic_order": "none", "formation_energy_with_spin_orbit_eV_per_atom": -1.995, "band_gap_with_spin_orbit_eV": 0.0, "states_at_fermi_level_with_spin_orbit_per_eV_per_atom": 0.41, "dimensions_of_bonding": 3, "is_polar": false, "nearest_neighbours_Å": {"La–As": 3.01, "La–Se": 3.16, "La–Te": 3.22}, "neighbours": {"La1": "3 As (2 at 3.01 and 1 at 3.07 Å), 1 Se at 3.16 Å and 2 Te at 3.22 Å [LaAs₃SeTe₂ octahedron, angles 86 to 93°]", "La2": "3 As (1 at 3.01 and 2 at 3.07 Å), 2 Se at 3.16 Å and 1 Te at 3.22 Å [LaAs₃Se₂Te octahedron]", "As1": "6 La at 3.07 Å", "As2": "6 La at 3.01 Å", "Te": "6 La at 3.22 Å", "Se": "6 La at 3.16 Å"}, "lowest_mixture_of_other_formulas": [{"formula": "La2AsSe", "space_group": "R-3m", "share_of_atoms": 0.5, "formation_energy_eV_per_atom": -2.109, "structure_is_by_analogy": true}, {"formula": "La2AsTe", "space_group": "R-3m", "share_of_atoms": 0.5, "formation_energy_eV_per_atom": -1.906, "structure_is_from": "Alexandria"}], "energy_above_that_mixture_meV_per_atom": 13}, "notes_on_the_results": {"notes": ["Through its 3 As, 2 Te and 1 Se, La1 shares edges with 12 La, and corners with 6 La (La–As/Se/Te–La 180°). Through its 3 As, 1 Te and 2 Se, La2 shares edges with 12 La, and corners with 6 La (La–As/Se/Te–La 180°).", "The formation energy is relative to double hcp La, grey As, trigonal Te and trigonal Se.", "No lower state came from starting with parallel spins."], "on_the_method": {"known_error": "On compounds with a large volume per atom in our tests, it missed measured formation enthalpies by 0.06 eV per atom and volumes by 1.7% on average. Its competing phases and elements may have used any of our builds. Put on one zero, their energies agreed within 0.13 meV per atom in nine of ten, but about one magnetic run in fifty ended in another state."}}, "run_times": {"relaxation_and_ground_state": ["The learned potential PET-MAD, first guess at the structure, which DFT may not use (8 atoms): 11 s on 4 vCPUs (AMD EPYC).", "r²SCAN+rVV10 single point, 2 runs (8 atoms): 13 s (128 k-points, light settings) and 16 s (36 k-points, spin-polarised) on 4 vCPUs (AMD EPYC).", "r²SCAN+rVV10 single point, 3 runs (8 atoms): from 9 s (128 k-points, spin-polarised, light settings) to 13 s (384 k-points) on 16 vCPUs (AMD EPYC), summing to 32 s.", "r²SCAN+rVV10 relaxation, 2 runs (8 atoms, 4 steps): 12 s (144 k-points) and 24 s (384 k-points) on 16 vCPUs (AMD EPYC).", "r²SCAN+rVV10 single point with band energies (8 atoms, 200 k-points, bands at 269 k-points): 16 s on 16 vCPUs (AMD EPYC).", "r²SCAN+rVV10 single point with density of states (8 atoms, 80 k-points, 640-point k-mesh for the density of states): 10 s on 16 vCPUs (AMD EPYC).", "r²SCAN+rVV10+SOC single point with density of states (8 atoms, 80 k-points, 640-point k-mesh for the density of states): 50 s on 16 vCPUs (AMD EPYC).", "Together these used 41 vCPU-minutes."]}}